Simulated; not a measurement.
{"formula": "Sc5Hf", "space_group": "C2/m", "property": "relaxed structure and formation energy", "method": {"name": "r²SCAN", "program": "dft", "known_error": "On alloys and other crystals with few anions or none in our tests, it missed measured formation enthalpies by 0.05 eV per atom and volumes by 1.5% on average. Its competing phases and elements may have used any of our builds. Put on one zero, their energies agreed within 0.13 meV per atom in nine of ten, but about one magnetic run in fifty ended in another state."}, "notes": ["A learned potential took the relaxation's first steps, and DFT finished it. No distortion of lower symmetry was looked for, except any that an order of spins or orbitals brings, so the crystal may be unstable against one.", "The values with spin–orbit coupling rest on a further run, with no atom moved and the spins started along c. All the others leave it out.", "The hull is built from a list of measured and predicted phases of these elements, in the same method. Most of those were relaxed by a learned potential and then loosely by DFT, which in a few left the potential's cell as it was.", "In our tests the cohesive energies of 22 transition metals missed by 0.4 eV per atom on average, and a compound carries its elements' errors in proportion.", "The states at the Fermi level are averaged over about 0.1 eV.", "A label such as Sc1 counts that element's sites, in the structure's order.", "The formation energy is relative to hcp Sc (ferromagnetic in r²SCAN, unlike the real metal; the moments lower that metal by about 40 meV per Sc atom) and hcp Hf."], "caution": "Some of these results are doubtful; see the notes after them.", "structure": {"cell": {"a": 5.642, "b": 9.775, "c": 5.654, "beta": 109.3}, "sites": [["Sc", "2a", 0, 0, 0], ["Sc", "4g", 0, 0.3367, 0], ["Sc", "4h", 0, 0.1667, 0.5], ["Hf", "2d", 0, 0.5, 0.5]], "relaxed_in": "r²SCAN", "before_relaxation": {"source": "a calculated one from the Alexandria database", "space_group": "C2/m", "cell": {"a": 5.587, "b": 9.702, "c": 5.584, "beta": 109.42}, "sites": [["Sc", "2a", 0, 0, 0], ["Sc", "4g", 0, 0.3388, 0], ["Sc", "4h", 0, 0.1667, 0.5], ["Hf", "2d", 0, 0.5, 0.5]]}}, "values": {"formation_energy_eV_per_atom": 0.102, "energy_above_hull_meV_per_atom": 103, "cohesive_energy_eV_per_atom": 4.31, "band_gap_eV": 0.0, "states_at_fermi_level_per_eV_per_atom": 1.28, "unenhanced_sommerfeld_coefficient_mJ_per_K2_per_mol_of_atoms": 3.02, "density_g_per_cm3": 4.55, "volume_Å3_per_atom": 24.52, "magnetic_order": "antiferromagnetic", "kind_of_order_is_decided_in_this_method": true, "net_moment_μB_per_formula_unit": 0.0, "formation_energy_with_spin_orbit_eV_per_atom": 0.1, "band_gap_with_spin_orbit_eV": 0.0, "states_at_fermi_level_with_spin_orbit_per_eV_per_atom": 1.28, "dimensions_of_bonding": 3, "is_polar": false, "nearest_neighbours_Å": {"Sc–Sc": 3.19, "Sc–Hf": 3.25}, "neighbours": {"Sc1": "10 Sc (4 at 3.24, 4 at 3.26 and 2 at 3.29 Å) and 2 Hf at 3.27 Å [cuboctahedron]", "Sc2": "10 Sc at 3.19 to 3.29 Å and 2 Hf at 3.25 Å [cuboctahedron]", "Sc3": "3 Hf at 3.26 Å and 9 Sc (5 at 3.26, 2 at 3.27 and 2 at 3.28 Å) [cuboctahedron]", "Hf": "12 Sc (4 at 3.25, 6 at 3.26 and 2 at 3.27 Å) [cuboctahedron]"}, "lowest_mixture_of_other_formulas": [{"formula": "Sc", "share_of_atoms": 0.8}, {"formula": "ScHf5", "space_group": "P-62m", "share_of_atoms": 0.2, "formation_energy_eV_per_atom": -0.006, "structure_is_from": "the Materials Project"}], "energy_above_that_mixture_meV_per_atom": 103}, "notes_on_the_results": {"notes": ["Another structure of this formula, one from Alexandria in space group Amm2, lies 71 meV per atom below the crystal. That structure has a formation energy of 0.031 eV per atom and 24.3 Å³ per atom, and is listed with 6 atoms in its primitive cell. On its own mesh of k-points, that structure's gap is zero in r²SCAN.", "Only some starts reach its moments, and DFT often gives such a metal moments that the real one lacks, so this one's may not be real."]}, "run_times": {"relaxation_and_ground_state": ["The learned potential PET-MAD, first guess at the structure, which DFT may not use (6 atoms): 18 s on 4 vCPUs (AMD EPYC).", "r²SCAN single point, 18 runs (6 atoms): from 10 s to 1.9 min (both of those: 240 k-points, spin-polarised, light settings) on 4 vCPUs, summing to 12 min.", "r²SCAN single point, 11 runs (12 atoms, spin-polarised): from 24 s to 88 s (both of those: 120 k-points, light settings) on 16 vCPUs (Intel Xeon), summing to 8.8 min.", "r²SCAN relaxation, 5 runs (spin-polarised): from 22 s (6 atoms, 294 k-points, 4 steps) to 63 s (12 atoms, 144 k-points, 5 steps) on 16 vCPUs, summing to 3.5 min.", "r²SCAN single point with band energies (12 atoms, 300 k-points, bands at 246 k-points, spin-polarised): 1.7 min on 16 vCPUs (Intel Xeon).", "r²SCAN single point with density of states (12 atoms, 75 k-points, 600-point k-mesh for the density of states, spin-polarised): 30 s on 16 vCPUs (Intel Xeon).", "r²SCAN+SOC single point with density of states (12 atoms, 75 k-points, 600-point k-mesh for the density of states): 4.3 min on 16 vCPUs (Intel Xeon).", "Together these used 5.8 vCPU-hours."]}}